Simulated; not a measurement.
{"formula": "LiSm2OsO6", "space_group": "P2_1/c", "property": "refractive index and optical absorption", "method": {"name": "r²SCAN by independent particles, moved to HSE06's gap, without excitons, local fields, phonons or spin–orbit coupling", "program": "our DFT code", "known_error": "We have no test on magnets or with 4f electrons held in the core, and in our tests on 54 other crystals with direct gaps over 1.2 eV, it missed the refractive index measured below the gap by 3% on average."}, "notes": ["Spin–orbit coupling, which is left out, may change the gap and this spectrum.", "Spin–orbit coupling, which is left out, may lower the onsets.", "The onsets share the error of HSE06's gap. In our one test on a magnet of a 4d or 5d metal HSE06's gap was about 2 eV wider than the measured one, and in 44 magnetic insulators of 3d metals it missed by 0.7 eV on average.", "The remaining notes are on the crystal's structure and ground state.", "Sm is calculated as trivalent, with its 4f electrons held in the core, so their moment and levels are left out. Its PAW file is pslibrary's, regenerated with an added f projector that was set by agreement with VASP.", "Sm's empty 4f level may really lie below the conduction band, and narrow the gap.", "A non-collinear magnetic order, of which none was calculated, may be lower.", "With spin–orbit coupling a gap in r²SCAN is usually too narrow, so it needn't be nearer the real one than the gap without.", "The ground state's values with spin–orbit coupling are our DFT code's without it, plus the changes that VASP finds in r²SCAN, since our DFT code can't add it with our PAW files that hold 4f electrons in the core.", "The magnetic orders were compared without spin–orbit coupling, which is strong on Os, and can change which is lowest.", "r²SCAN can choose the wrong magnetic order, or give one to a crystal that really has none."], "caution": "Some of these results are doubtful; see the notes after them.", "values": {"refractive_index_at_long_wavelengths": 2.2, "electronic_permittivity": 4.86, "refractive_index_at_589_nm": 2.32, "refractive_index_at_589_nm_by_polarisation": {"at 5° from c": 2.25, "at 36° from a": 2.3, "at 15° from b": 2.4}, "birefringence_at_long_wavelengths": 0.094, "birefringence_at_589_nm": 0.148, "abbe_number": null, "onset_of_direct_absorption_at_1_per_μm_eV": 2.69, "onset_above_band_gap_eV": 0.26, "onset_of_direct_absorption_at_10_per_μm_eV": 2.88, "direct_absorption_at_589_nm_per_μm": 0, "efficiency_of_an_ideal_solar_cell_0.5_μm_thick_by_direct_absorption_percent": 8.2}, "structure": {"cell": {"a": 5.367, "b": 5.762, "c": 9.295, "beta": 124.53}, "sites": [["Li", "2a", 0, 0, 0], ["Sm", "4e", 0.2301, 0.0739, 0.7487], ["Os", "2d", 0.5, 0, 0.5], ["O", "4e", 0.1505, 0.1835, 0.4499], ["O", "4e", 0.2669, 0.7097, 0.4442], ["O", "4e", 0.3598, 0.0347, 0.2552]], "relaxed_in": "r²SCAN", "starting_structure": "a calculated one from the Materials Project"}, "ground_state": {"method": "r²SCAN", "program": "our DFT code", "energy_above_hull_meV_per_atom": 0, "magnetic_order_without_4f_moments": "antiferromagnetic"}, "notes_on_the_results": {"notes": ["Every transition is moved up by 1.21 eV, which makes the least direct gap 2.42 eV, as in HSE06. That is also its band gap.", "The transition across r²SCAN's least direct gap is weak: its Kane energy 2|p|²/m is 0.01 eV, as a mean over polarisations. No transition at that point up to 3.0 eV higher has a mean Kane energy of 1 eV.", "Some polarisation reaches 1 per μm at 2.62 eV, and at 2.73 eV all of them do, a spread of 0.11 eV. The first polarisation lies at 44° from a and the last at 36° from c, 82° apart.", "Up to 9 eV, the mean ε₂, smoothed, has peaks of 2.8 at 3.0 eV and 5.2 at 4.9 eV.", "The mean index rises by 0.1557 from 656 to 486 nm, for an Abbe number of 8.5, which doesn't count, since the crystal absorbs at or near those wavelengths.", "Sunlight (AM1.5G) offers 7.2 mA/cm² above the band gap of 2.42 eV, of which a film 500 nm thick on a mirror, with no reflection at its front, absorbs 4.2. With only the radiative loss of a perfect absorber with that gap, a film's efficiency would be 8.2%. That is as uncertain as the absorption near the edge.", "The shift exceeds the gap that it corrects, so the strength of the absorption near the edge is uncertain. Where that absorption is strong, the index is uncertain too, even at long wavelengths. In a magnet one shift for all transitions is crude, and those within an ion's own shell, which colour many such crystals, are missing. If p, d or f levels of Os form a band edge, spin–orbit coupling mixes them, which can brighten a weak or forbidden transition, though not one that parity forbids, and can shrink the spread between polarisations. The 4f electrons of Sm are held in the core, so every transition from or to them is missing, and the real crystal can absorb light below these onsets.", "The remaining notes are on the crystal's structure and ground state.", "The ground state's band edges weren't searched for again with spin–orbit coupling, so its gap with that may be too wide.", "Without a U, the gap in r²SCAN of a compound with moments on an open d shell can be several times too narrow."]}, "run_times": {"this_property": ["Our DFT code, HSE06 single point with band energies (40 atoms, 16 k-points, bands at 1 k-point, spin-polarised): 6.8 min on 32 vCPUs (AMD EPYC).", "Our DFT code, r²SCAN single point with independent-particle optics, 2 runs (40 atoms, 96 k-points, spin-polarised): 2.5 min (1 k-point for the optics, 110 empty bands) and 1.7 h (168 empty bands) on 16 vCPUs (AMD EPYC).", "Together these used 31 vCPU-hours."]}}